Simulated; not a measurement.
{"material": "amorphous La₄₆Hf₃₆Si₁₈ oxide", "nominal_atomic_percent": {"Hf": 13.0, "La": 16.61, "O": 63.9, "Si": 6.5}, "how_its_cells_were_made": "The learned potential PET-MAD-S 1.6 cooled 6 melts of about 99 atoms (starting temperature 4200 to 4500 K) at 92 to 99 K/ps, with its pressure corrected to DFT's, to 45% of their starting temperature, and then to 300 K in a few ps. VASP, in r²SCAN+rVV10 without spin, then relaxed each glass's atoms and volume at 0 K. Springs kept the hot anions from pairing. So fast a quench leaves more disorder than a real glass has, and the composition may really crystallise or unmix.", "cell": "Number 1 of 6. One cell's values scatter about the glass's.", "atoms_in_the_cell": {"Hf": 13, "La": 16, "O": 62, "Si": 6}, "structure": {"method": "A learned potential's quench, last relaxed in r²SCAN+rVV10 by our DFT code.", "cubic_cell_side_angstrom": 11.183, "positions_angstrom": {"Hf": [[6.67, 8.2, 9.4], [1.52, 3.2, 2.48], [3.68, 5.66, 9.04], [9.13, 10.74, 4.03], [10.86, 7.69, 5.32], [0.87, 6.26, 2.76], [9.32, 6.97, 10.86], [3.51, 7.5, 3.73], [7.59, 9.48, 1.16], [8.24, 9.48, 7.0], [6.6, 1.27, 4.9], [9.8, 5.54, 7.46], [10.1, 9.94, 9.5]], "La": [[6.5, 4.59, 6.29], [9.28, 2.15, 7.94], [7.88, 6.99, 3.74], [9.75, 3.29, 4.49], [4.88, 4.58, 2.49], [0.34, 9.47, 1.5], [3.4, 0.52, 2.27], [6.16, 0.56, 9.67], [6.91, 4.18, 10.13], [9.44, 1.59, 0.61], [2.09, 5.02, 6.06], [0.79, 4.48, 10.44], [4.75, 8.55, 6.85], [3.81, 8.16, 0.41], [1.21, 7.95, 8.5], [1.74, 0.8, 9.98]], "O": [[3.84, 1.53, 8.52], [6.7, 3.07, 1.21], [2.9, 9.75, 7.49], [0.66, 4.6, 3.9], [2.39, 6.74, 10.18], [2.03, 4.56, 8.61], [5.74, 1.37, 3.01], [8.19, 4.47, 8.0], [0.72, 10.3, 8.82], [1.86, 0.26, 5.56], [4.86, 7.49, 9.23], [7.65, 6.54, 9.84], [3.35, 2.83, 3.03], [10.53, 7.55, 3.31], [4.85, 1.23, 0.56], [3.24, 6.75, 7.27], [8.4, 1.35, 3.53], [5.5, 8.07, 4.54], [6.21, 2.51, 8.35], [4.63, 6.83, 2.11], [10.58, 3.87, 6.74], [10.56, 3.43, 1.69], [5.34, 10.72, 4.93], [1.93, 4.92, 1.53], [4.77, 4.88, 10.52], [7.08, 7.8, 7.28], [7.12, 9.6, 3.22], [8.82, 4.8, 0.21], [10.28, 0.81, 5.59], [8.97, 5.0, 2.97], [3.7, 5.63, 4.36], [4.5, 9.54, 2.64], [7.23, 0.42, 0.89], [10.88, 8.33, 10.67], [8.11, 1.99, 10.01], [7.78, 11.03, 5.67], [8.84, 10.99, 8.32], [1.53, 7.0, 4.58], [9.15, 8.96, 5.19], [6.52, 5.14, 4.14], [3.08, 9.13, 5.0], [8.2, 7.56, 1.41], [0.08, 10.64, 3.69], [6.39, 9.93, 8.24], [2.43, 10.24, 0.53], [0.37, 6.5, 6.85], [9.29, 10.26, 2.01], [8.41, 9.04, 10.47], [0.7, 1.99, 3.96], [10.72, 11.08, 11.06], [1.65, 1.82, 1.04], [2.1, 7.79, 2.18], [4.39, 4.15, 7.53], [7.8, 2.75, 5.76], [5.94, 9.26, 11.08], [10.45, 5.97, 9.38], [0.7, 9.18, 6.18], [9.22, 6.24, 5.65], [9.75, 8.5, 7.97], [10.68, 6.03, 1.13], [11.03, 2.39, 9.73], [5.13, 2.21, 6.04]], "Si": [[4.74, 2.52, 7.62], [6.19, 1.57, 1.46], [5.59, 9.57, 3.85], [0.49, 0.62, 4.78], [2.14, 9.9, 6.07], [9.67, 4.79, 1.57]]}}, "density": {"method": "The volume that VASP's r²SCAN+rVV10 gave after the learned potential's quench.", "known_error": "It was 4% from the measured density (root mean square) in 45 oxide glasses and dense films.", "g_per_cm3": 6.77}, "thermal_conductivity": {"method": "Calculated by the harmonic theory of Allen and Feldman, in r²SCAN+rVV10 without spin, by our plane-wave PAW DFT code. That relaxed the cell's atoms again at its volume, to 0.003 eV/Å, and found its force constants by perturbation theory, at 500 eV and Γ. They were interpolated to 4×4×4 wavevectors, with the long-ranged forces of the Born charges. A mode's diffusivity sums its couplings to the others by the heat flux, and we gave that sum's delta function a Gaussian's standard deviation of 1 meV, which is four spacings of the lower half of the modes. The modes have Bose–Einstein statistics, and the structure is frozen at every temperature. Anharmonicity, the long free paths of sound waves, any electrons' heat and a film's interfaces are left out.", "known_error": "It usually reads low, and it failed its check on films. For about 55 bulk oxide glasses at room temperature, it gave a median 0.8 of the measured value, and 0.65 to 1.1 for eight in ten. About a quarter of those were measured as diffusivities, which we multiplied by our own heat capacities. For 19 oxide and nitride films the median was 0.8 too, but that range was 0.5 to 1.6, and it predicted the changes between one laboratory's films no better than assuming none. In–Zn and In–Ga–Zn oxides read 0.45 to 0.75, and no oxide of Hf or Zr could be checked. Other temperatures are nearly unchecked, and the cold values can be much lower still, as Si₃N₄'s was at 100 K.", "at_300_k_w_per_m_k": 0.672, "along_x_y_and_z_at_300_k_w_per_m_k": [0.668, 0.674, 0.673], "by_temperature_w_per_m_k": {"100 K": 0.357, "150 K": 0.482, "200 K": 0.57, "250 K": 0.63, "300 K": 0.672, "400 K": 0.722, "500 K": 0.749, "600 K": 0.766}}, "dielectric_response": {"method": "Perturbation theory in r²SCAN+rVV10 by our DFT code, on a shifted 2×2×2 mesh, with the ions' part from the harmonic modes at Γ. One soft mode can dominate that part in a cell.", "known_error": "These weren't themselves checked against measurements. In 356 oxide cells both constants were a median 2% above those of a method in VASP, whose static constant erred by about 25% against measured oxides. That one was 1.6 to 1.8 times too high for five of nine films with much La or Zr, and only 0.4 to 0.6 of the four highest measured constants, those of Nb₂O₅, SrTa₂O₆, LaLuO₃ and a bismuth borate.", "electronic_dielectric_constant": 3.88, "static_dielectric_constant": 20.3, "mean_born_charges_e": {"Hf": 4.63, "La": 4.12, "O": -2.34, "Si": 3.22}}, "run_times": ["r²SCAN+rVV10 relaxation, perturbation theory with a field and Allen–Feldman sums in our DFT code (97 atoms): 764 s on 16 vCPUs (AMD EPYC)."]}